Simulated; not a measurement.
{"formula": "Sc2W3O12", "space_group": "Pbcn", "property": "spin–orbit splittings at the band edges", "method": {"name": "r²SCAN with spin–orbit coupling", "program": "dft", "known_error": "In our tests on 11 semiconductors with no atom heavier than tellurium, r²SCAN's split-off energies were typically 5% under the measured ones (in Carrier and Wei, arXiv:cond-mat/0403409), while its gaps are usually too narrow, and its spin splittings have had only one test against measurement (Sakano et al., arXiv:1205.3005)."}, "notes": ["The bands, and so the gap, were made self-consistent with spin–orbit coupling, with no atom moved.", "The crystal has an inversion, which with time reversal keeps every level twofold, so no band's spins are split.", "Coordinates of k are in the reciprocal axes of the conventional cell.", "The remaining notes are on the crystal's structure and ground state.", "In a wide-gap oxide of Ti, V, Nb, Ta, Mo or W, the gap in r²SCAN is typically 0 to 15% below the measured edge of absorption, by our tests."], "values": {"r²SCAN_gap_without_the_coupling_eV": 4.61, "r²SCAN_gap_with_the_coupling_eV": 4.6, "valence_top_at": "Γ", "conduction_bottom_at": "zone-boundary point k = (0, 0.5, 0)", "valence_spin_splitting_meV": 0, "valence_spin_splitting_coefficient_α_eV_Å": 0, "conduction_spin_splitting_meV": 0, "conduction_spin_splitting_coefficient_α_eV_Å": 0}, "structure": {"cell": {"a": 13.365, "b": 9.621, "c": 9.718}, "sites": [["Sc", "8d", 0.119, 0.2493, 0.0342], ["W", "4c", 0, 0.9755, 0.25], ["W", "8d", 0.1444, 0.3959, 0.3809], ["O", "8d", 0.0275, 0.3216, 0.4247], ["O", "8d", 0.0604, 0.1301, 0.8742], ["O", "8d", 0.0904, 0.0828, 0.1689], ["O", "8d", 0.1397, 0.4219, 0.9081], ["O", "8d", 0.1692, 0.3634, 0.2044], ["O", "8d", 0.2392, 0.3212, 0.4853]], "relaxed_in": "r²SCAN", "starting_structure": "a measured one from the Crystallography Open Database"}, "ground_state": {"method": "r²SCAN", "program": "dft", "energy_above_hull_meV_per_atom": 0, "magnetic_order": "none"}, "notes_on_the_results": {"notes": ["Without the coupling, neither edge is a threefold level that lies clear of the other bands, so no split-off energy is given."]}, "run_times": {"this_property": ["r²SCAN+SOC single point with band energies (68 atoms, 8 k-points, with a search for the band edges over many further k-points): 93 s on 16 vCPUs (AMD EPYC)."]}}